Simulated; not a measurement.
{"formula": "Ca2RhH5", "space_group": "I4mm", "property": "elastic stiffness", "method": {"name": "r²SCAN, from the stresses under strains of about 1% with the atoms relaxed, at 0 K", "program": "dft", "known_error": "In our tests of r²SCAN on semiconductors and insulators without moments, the bulk modulus was typically 6% from the measured one (167 crystals), and the shear modulus 4%, mostly too high (57)."}, "notes": ["The constants are the independent ones, in Voigt's notation, with x along a and y in the plane of a and b.", "The first three moduli are a polycrystal's, as Hill's means of Reuss's and Voigt's bounds, and they give the sound speeds and the Debye temperature. The hydrostatic bulk modulus is a single crystal's, in the limit of zero pressure. The minimum conductivity is Cahill's estimate of what vibrations alone would carry in the same solid fully disordered, at high temperature, and isn't the crystal's.", "An elastically stable crystal can still have unstable vibrations."], "values": {"bulk_modulus_GPa": 53.1, "shear_modulus_GPa": 39.1, "young_modulus_GPa": 94.1, "poisson_ratio": 0.2, "elastically_stable": true, "elastic_constants_GPa": {"C11": 99.2, "C12": 35.3, "C13": 23.8, "C33": 114, "C44": 35.5, "C66": 50.7}, "density_g_per_cm3": 3.35, "hydrostatic_bulk_modulus_GPa": 53.1, "bulk_modulus_bounds_GPa": [53.1, 53.1], "shear_modulus_bounds_GPa": [38.5, 39.6], "universal_anisotropy_index": 0.14, "bulk_over_shear_modulus": 1.36, "young_moduli_along_x_y_z_GPa": [84.5, 84.5, 105], "linear_compressibilities_along_x_y_z_per_TPa": [6.35, 6.35, 6.13], "longitudinal_sound_speed_km_per_s": 5.6, "transverse_sound_speed_km_per_s": 3.41, "mean_sound_speed_km_per_s": 3.77, "debye_temperature_K": 495, "minimum_lattice_thermal_conductivity_W_per_m_K": 1.3}, "measured": ["Measured on Ca2RhH5 (fluorite-type metal lattice, Fm-3m): density 3.4 g/cm³."], "structure": {"cell": {"a": 5.036, "c": 7.345}, "sites": [["Ca", "4b", 0, 0.5, 0], ["Rh", "2a", 0, 0, 0.2426], ["H", "2a", 0, 0, 0.0021], ["H", "8c", 0.2332, 0.2332, 0.257]], "relaxed_in": "r²SCAN", "starting_structure": "a calculated one, made by putting other elements into a structure from the Materials Project or the Crystallography Open Database and relaxing it with the learned potential PET-OMat"}, "ground_state": {"method": "r²SCAN", "program": "dft", "energy_above_hull_meV_per_atom": 0, "magnetic_order": "none"}, "notes_on_the_results": {"notes": ["The remaining notes are on the crystal's structure and ground state.", "At its size, the gap in r²SCAN is typically 20 to 40% too narrow, by our tests, and can be under half the real one."]}, "run_times": {"this_property": ["r²SCAN relaxation in a fixed cell for the elastic constants, 4 runs (8 atoms, 8×8×8 k-mesh): from 14 s to 29 s (both of those: 4 steps) on 16 vCPUs (Intel Xeon), summing to 74 s.", "r²SCAN relaxation in a fixed cell for the elastic constants (8 atoms, 8×8×8 k-mesh, 1 step): 11 s on 4 vCPUs (Intel Xeon).", "Together these used 20 vCPU-minutes."]}}